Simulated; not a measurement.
{"formula": "Mg6AlBi", "space_group": "Amm2", "property": "orbital make-up of the electronic states", "method": {"name": "r²SCAN, with Löwdin's projections of the states", "program": "our DFT code", "known_error": "In our tests on 61 crystals, our DFT code and VASP agreed within 0.05 eV on a centre and 1 point on a share nine times in ten, but another choice of orbitals often changes a share by 10 to 60% of itself, and typically moves a centre by 0.1 eV, or by 0.3 for an early metal's d and 0.7 for a metal's p."}, "notes": ["Our DFT code projects the states on free atoms' orbitals, made orthogonal by Löwdin's method, and our own script averages over energy, so counts and shares are approximate.", "A shell's centre is the mean energy of the middle 80% of its filled states, over all its element's atoms, and its marks are the means around their 10% and 90% points. Its count includes its share of the bonds, so a formally empty shell has one too.", "Energies are from the Fermi level, and states are counted down to −17 eV. A shell may have gaps between its marks, so its centre is a mean and needn't be a level. Weight in a distant band can pull a mark far out, and the centre too.", "Densities of states are of both spins, and are converged to about 5%, except beside narrow peaks and in dips. Those at the Fermi level are averaged over about 0.1 eV, so beside a steep edge they take in its tail.", "These states are calculated without spin–orbit coupling, which would split Bi 6p."], "caution": "Some of these results are doubtful; see the notes after them.", "values": {"filled_shells": {"Al 3p": {"electrons_per_atom": 3.1, "centre_eV": -2.82, "lower_mark_eV": -6.2, "upper_mark_eV": -0.7}, "Bi 6s": {"electrons_per_atom": 1.9, "centre_eV": -11.45, "lower_mark_eV": -12.0, "upper_mark_eV": -5.3}, "Bi 6p": {"electrons_per_atom": 4.3, "centre_eV": -3.54, "lower_mark_eV": -6.0, "upper_mark_eV": -1.1}}, "states_at_the_fermi_level_per_eV_per_atom": 0.33, "mean_states_per_eV_per_atom_in_ranges_from_the_fermi_level": {"−1.5 to 0 eV": 0.35, "−0.3 to 0 eV": 0.33, "0 to 0.3 eV": 0.41, "0 to 1.5 eV": 0.45}, "shares_at_the_fermi_level_percent": {"Al 3p": 13, "Bi 6p": 7, "Bi 6s": 1, "the rest": 79}, "states_at_the_fermi_level_per_eV_per_atom_of_its_element": {"Al 3p": 0.34, "Bi 6s": 0.033, "Bi 6p": 0.19}}, "structure": {"cell": {"a": 5.145, "b": 6.481, "c": 10.871}, "sites": [["Mg", "2a", 0, 0, 0], ["Mg", "2a", 0, 0, 0.4947], ["Mg", "4d", 0, 0.2358, 0.247], ["Mg", "4e", 0.5, 0.2492, 0.5779], ["Al", "2b", 0.5, 0, 0.3303], ["Bi", "2b", 0.5, 0, 0.8278]], "relaxed_in": "r²SCAN", "starting_structure": "a calculated one from the Alexandria database"}, "ground_state": {"method": "r²SCAN", "program": "our DFT code", "energy_above_hull_meV_per_atom": 117, "magnetic_order": "none"}, "notes_on_the_results": {"notes": ["Within 1.5 eV of the Fermi level the density of states, per eV and atom and averaged over about 0.1 eV, is highest (0.50) at +0.65 eV. Within 1.5 eV of the Fermi level it is lowest (0.30) at −0.75 eV.", "The rest of the states lies in shells that aren't named, such as most elements' outer s, or in no orbital, as between the atoms. At the Fermi level it is so large that the named shells are a poor description. Most metals' empty p shells aren't projected on, so their neighbours' counts and shares take in part of that weight."]}, "run_times": {"this_property": ["Our DFT code, r²SCAN single point with density of states (8 atoms, 7×7×7 k-mesh, 1,872-point k-mesh for the density of states): 30 s on 16 vCPUs (AMD EPYC)."]}}